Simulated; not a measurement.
{"formula": "SrPdAl4", "space_group": "Cmcm", "property": "optical response and colour of a metal", "method": {"name": "r²SCAN", "program": "dft", "known_error": "In our tests on 21 metals, its reflectance near 633 nm missed the measured one by 4 percentage points in the median, but by 19 to 28 in copper, TiN and AuAl₂, and in an earlier test by 38 in VN."}, "notes": ["The spectrum is that of independent particles, without local fields or spin–orbit coupling. The free electrons' damping isn't calculated, but taken as 0.1 eV. The transitions between bands are smeared by 0.1 eV, and their lifetimes, which would smooth peaks and dips, are left out.", "A reflectance is a flat surface's at normal incidence, and the colour is that of its mirror reflection in daylight. They and ε are means over polarisations. The film is free-standing and has that mean ε, and the sunlight is AM1.5G. The sphere is far smaller than the wavelength, and a value for a range is a mean over photon energy.", "The lowest plasmon is taken as the first energy at which ε₁ rises through zero with an ε₂ under 2, or under 5 if that zero is sharp. The strongest peak of energy loss can lie far higher. Over 8 eV ε₁ often grazes zero, so the plasmon can be many eV wide, and another zero could have counted. Its energy hasn't been tested against measurement."], "structure": {"cell": {"a": 4.279, "b": 16.192, "c": 6.858}, "sites": [["Sr", "4c", 0, 0.3812, 0.25], ["Pd", "4c", 0, 0.724, 0.25], ["Al", "4a", 0, 0, 0], ["Al", "4c", 0, 0.574, 0.25], ["Al", "8f", 0, 0.1868, 0.0561]], "relaxed_in": "r²SCAN", "starting_structure": "a calculated one from the Alexandria database"}, "values": {"unscreened_plasma_energy_of_free_electrons_eV": 4.92, "least_unscreened_plasma_energy_over_polarisations_eV": 3.53, "polarisation_of_plasmon_and_onset": "along a", "lowest_plasmon_eV": 13.8, "interband_onset_eV": null, "reflectance_percent": {"450 nm": 63, "550 nm": 62, "633 nm": 64, "650 nm": 64}, "permittivity_at_633_nm": {"ε1": -8.2, "ε2": 23}, "interband_ε2": {"0.5 eV": 65, "0.75 eV": 55, "1 eV": 38, "1.25 eV": 34, "1.5 eV": 26, "2 eV": 22, "3 eV": 12, "5 eV": 5.1}, "plasmonic_quality_−ε1/ε2_at_633_nm": 0.36, "colour_CIELAB": {"L*": 83, "a*": 2, "b*": 0, "C*": 2}, "sunlight_absorbed_by_an_opaque_piece_percent": 33, "daylight_through_a_10_nm_film_percent": 21, "width_of_hyperbolic_range_eV": 0.0, "absorption_of_a_small_sphere_in_water_um2_per_um3": {"400 to 700 nm": 15, "700 to 1350 nm": 4.3}, "mean_interband_ε2_from_800_to_2500_nm": 43}, "ground_state": {"method": "r²SCAN", "program": "dft", "energy_above_hull_meV_per_atom": 67, "magnetic_order": "none"}, "notes_on_the_results": {"notes": ["The free electrons' plasma energy is 4.92 eV (6.1 along a, 3.5 along b and 4.7 along c). The plasmon is given for light polarised along a, where the crystal conducts best. With the transitions between bands, the lowest plasmon lies at 13.80 eV, where that polarisation's ε₁ rises through zero and ε₂, with the free electrons' part, is 0.47.", "For light polarised along a, the ε₂ of the transitions between bands is already over 1 at 0.3 eV, the lowest energy that is looked at, so no onset is given. A clear window, in which it stays under 1 just above the plasmon, is looked for only where the plasmon lies under 5 eV.", "At 633 nm, depending on the polarisation, it reflects 67% along a, 61% along b and 66% along c, a contrast of 6 points.", "The absorption of a small sphere of it in water has no strong, clear peak between 0.5 and 5 eV, but rises to 106 μm² per μm³ by 5 eV. The sphere's plasmon needs ε₁ near −3.5 and a small ε₂.", "From 0.44 eV to 0.59 eV, ε₁ is negative for one polarisation and positive for another, and that is the widest of several such stretches. But to count as hyperbolic it has to be larger in size than ε₂ in both, and no such range is 0.05 eV wide. Within that stretch it comes nearest at 0.51 eV, where ε is −112 + 70i along a, 7.3 + 85i along b and −53 + 93i along c."]}, "run_times": {"this_property": ["r²SCAN single point with independent-particle optics (12 atoms, 320 k-points, 80-point k-mesh for the optics, 131 bands, k·p interpolation between the k-points): 3.0 min on 4 vCPUs (Intel Xeon)."]}}